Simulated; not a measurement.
{"formula": "FeZr6Cl15", "space_group": "Im-3m", "property": "refractive index and optical absorption", "method": {"name": "r²SCAN+rVV10 by independent particles, moved to HSE06's gap, without excitons, local fields, phonons or spin–orbit coupling", "program": "dft"}, "notes": ["HSE06 can hold up moments and open a false gap in a compound that is really a metal, as many with one d electron or a mixed valence are.", "The onsets share the error of HSE06's gap. We have no test on such magnets, and in our tests on 44 magnetic insulators of 3d metals HSE06 missed the measured gap by 0.7 eV on average.", "Coordinates of k are in the reciprocal axes of the conventional cell.", "The remaining notes are on the crystal's structure and ground state.", "r²SCAN+rVV10 can choose the wrong magnetic order, or give one to a crystal that really has none.", "r²SCAN puts the magnetic metals Cr, Fe and Co too low in energy beside many of their compounds, so this crystal's energy above the hull may be too high."], "caution": "Some of these results are doubtful; see the notes after them.", "values": {"refractive_index_at_long_wavelengths": 2.36, "electronic_permittivity": 5.58, "refractive_index_at_589_nm": 2.65, "abbe_number": null, "onset_of_direct_absorption_at_1_per_μm_eV": 1.97, "onset_above_band_gap_eV": 1.41, "onset_of_direct_absorption_at_10_per_μm_eV": 2.45, "direct_absorption_at_589_nm_per_μm": 6.3, "efficiency_of_an_ideal_solar_cell_0.5_μm_thick_by_direct_absorption_percent": 3.8}, "structure": {"cell": {"a": 10.178}, "sites": [["Fe", "2a", 0, 0, 0], ["Zr", "12e", 0.24, 0, 0], ["Cl", "6b", 0, 0.5, 0.5], ["Cl", "24h", 0, 0.2497, 0.2497]], "relaxed_in": "r²SCAN+rVV10", "starting_structure": "a calculated one from the Materials Project"}, "ground_state": {"method": "r²SCAN+rVV10", "program": "dft", "energy_above_hull_meV_per_atom": 16, "magnetic_order": "ferromagnetic", "kind_of_order_is_decided_in_this_method": false}, "notes_on_the_results": {"notes": ["The shift to HSE06's gap, of 0.50 eV, is probably set by d or f levels. It would then be false for the other transitions, and this spectrum far from the real one.", "Every transition is moved up by 0.50 eV, which makes the least direct gap 0.85 eV, as in HSE06. The band gap in HSE06 is 0.55 eV, and without phonons nothing is absorbed between the two.", "The transition across r²SCAN+rVV10's least direct gap, at a point near k = (0.49, 0, 0), is forbidden or nearly so: its Kane energy 2|p|²/m is under 0.01 eV. The first transition at that point whose mean Kane energy is 1 eV or more lies 2.94 eV higher.", "Direct absorption that is under 1 per μm, but can still matter in a thick piece, begins at the least direct gap of 0.85 eV.", "Some polarisation reaches 1 per μm at 1.95 eV, and at 2.16 eV all of them do, a spread of 0.22 eV.", "Up to 8 eV, the mean ε₂, smoothed, has peaks of 3.3 at 2.7 eV, 7.0 at 4.3 eV and 7.1 at 5.6 eV.", "Light of 589 nm lies above the direct gap, so the index there is the real part of a complex one, which we haven't tested and which can change fast with the wavelength. The mean index rises by 0.1126 from 656 to 486 nm, for an Abbe number of 14.6, which doesn't count, since the crystal absorbs at or near those wavelengths.", "Sunlight (AM1.5G) offers 64.6 mA/cm² above the band gap of 0.55 eV, of which a film 500 nm thick on a mirror, with no reflection at its front, absorbs 16.2 by direct transitions. With only the radiative loss of a perfect absorber with that gap, a film's efficiency would be 3.8%. That is as uncertain as the absorption near the edge.", "The shift exceeds the gap that it corrects, so the strength of the absorption near the edge is uncertain. Where that absorption is strong, the index is uncertain too, even at long wavelengths. In a magnet one shift for all transitions is crude, and those within an ion's own shell, which colour many such crystals, are missing. Its magnetic order, with its orbitals, has less symmetry than the given structure, and so adds to any difference between polarisations. Domains, or warmth, would average that part out.", "The order of its spins splits polarisations that the given structure makes alike, so the spread of the onsets is unsure, and the birefringence may owe something to that order.", "If this gap lies between the filled and the empty d levels of Fe, HSE06 may overstate it, since in pyrite it sets such levels over 1 eV farther apart than GW does (Zhang and Jiang, 2021, Front. Chem. 9, 747972). The onsets would then be too high, and the index too low.", "The remaining notes are on the crystal's structure and ground state.", "The magnetic order is undecided, since the lowest states are too close to rank with confidence.", "A distortion to a lower symmetry strains the crystal by up to 1.5% and shifts atoms by up to 0.04 Å, which is averaged out in the structure that is given.", "In r²SCAN+rVV10, a gap as narrow as this crystal's is often half the real one, or less."], "on_the_method": {"known_error": "In our test on pyrite, in which so large a shift was set by d levels, this method put the edge of absorption over 1 eV too high."}}, "run_times": {"this_property": ["HSE06 single point with band energies (22 atoms, 16 k-points, bands at 3 k-points, spin-polarised): 4.6 min on 16 vCPUs (AMD EPYC).", "HSE06 single point with band energies, 3 runs (22 atoms, 16 k-points, spin-polarised): from 2.7 min (bands at 3 k-points) to 7.9 min (bands at 17 k-points) on 32 vCPUs (AMD EPYC), summing to 18 min.", "PBEsol+U single point, 4 runs (22 atoms, 4 k-points, spin-polarised): 15 to 19 s each on 4 vCPUs (AMD EPYC), summing to 70 s.", "PBEsol+U search for the lowest filling of the orbitals (22 atoms, 4 k-points, spin-polarised, light settings): 2.7 min on 4 vCPUs (AMD EPYC).", "r²SCAN+rVV10 single point with independent-particle optics, 2 runs (22 atoms, 192 k-points, spin-polarised): 96 s (1 k-point for the optics, 63 empty bands) and 24 min (132 empty bands) on 16 vCPUs (AMD EPYC).", "Together these used 18 vCPU-hours."]}}